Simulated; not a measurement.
{"formula": "FePd5", "space_group": "Cmmm", "property": "Raman spectrum", "method": {"name": "harmonic modes at Γ, from force constants by displacements in r²SCAN", "program": "The DFT code, with our own scripts for the modes and their symmetries", "known_error": "In our tests on 8 metals, half of 23 measured Raman lines were met within 2.1%, but three were 13 to 15% off."}, "notes": ["The lines' areas aren't calculated.", "Scattering by magnons is left out.", "The k-points can move a metal's low modes far: in our tests a denser mesh raised one by half in one metal, and made a large imaginary one real in another.", "The remaining notes are on the crystal's structure and ground state.", "r²SCAN can give a metal moments that are too large, or that the real one lacks, and can choose the wrong order."], "caution": "Some of these results are doubtful; see the notes after them.", "structure": {"cell": {"a": 3.876, "b": 11.509, "c": 3.921}, "sites": [["Fe", "2a", 0, 0, 0], ["Pd", "2c", 0.5, 0, 0.5], ["Pd", "4i", 0, 0.3386, 0], ["Pd", "4j", 0, 0.1636, 0.5]], "relaxed_in": "r²SCAN", "starting_structure": "a calculated one from the Alexandria database"}, "values": {"lines_allowed_by_symmetry": 6, "strongest_line_cm-1": null, "strongest_line_percent_of_area": null, "strongest_line_efficiency_1e-9_per_cm_per_sr": null, "total_efficiency_1e-9_per_cm_per_sr": null, "lines": [{"frequency_cm-1": 120, "symmetry": "B3g", "kinetic_energy_and_motion": "Pd 100%"}, {"frequency_cm-1": 123, "symmetry": "B1g", "kinetic_energy_and_motion": "Pd 100%"}, {"frequency_cm-1": 145, "symmetry": "Ag", "kinetic_energy_and_motion": "Pd 100%"}, {"frequency_cm-1": 186, "symmetry": "B3g", "kinetic_energy_and_motion": "Pd 100%"}, {"frequency_cm-1": 186, "symmetry": "Ag", "kinetic_energy_and_motion": "Pd 100%"}, {"frequency_cm-1": 206, "symmetry": "B1g", "kinetic_energy_and_motion": "Pd 100%"}], "optical_modes_by_where_symmetry_allows_them": {"Raman": "2Ag + 2B1g + 2B3g", "infrared": "3B1u + 3B2u + 3B3u"}}, "ground_state": {"method": "r²SCAN", "program": "dft", "energy_above_hull_meV_per_atom": 0, "magnetic_order": "ferromagnetic"}, "notes_on_the_results": {"notes": ["In r²SCAN the crystal has no gap, so any laser would be in resonance.", "A separate calculation of its harmonic spectrum, by frozen waves, found no imaginary mode at its own wavevectors."]}, "run_times": {"this_property": ["r²SCAN finite-difference Γ-point phonons with their ground state (6 atoms, 972 k-points, spin-polarised): 5.8 min on 16 vCPUs (AMD EPYC)."]}}